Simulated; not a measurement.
{"material": "amorphous As₂₇In₁₅S₅₈", "nominal_atomic_percent": {"As": 27.0, "In": 15.0, "S": 58.0}, "how_its_cells_were_made": "A learned potential (a NEP) cooled 6 melts of about 100 atoms (starting temperature 1200 K) at 0.7 K/ps, under 0.3 GPa, and another, PET-MAD, annealed them. VASP, in r²SCAN+rVV10 without spin, then relaxed each glass's atoms and volume at 0 K. The melts were cooled under a load, which was chosen to bring six trial glasses near their measured densities. So fast a quench leaves more disorder than a real glass has, and the composition may really crystallise or unmix.", "cell": "Number 2 of 6. One cell's values scatter about the glass's.", "atoms_in_the_cell": {"As": 27, "In": 15, "S": 58}, "structure": {"method": "A learned potential's quench, last relaxed in r²SCAN+rVV10 by our DFT code.", "cubic_cell_side_angstrom": 13.62, "positions_angstrom": {"As": [[0.6, 9.27, 6.82], [3.1, 10.02, 9.59], [9.72, 13.18, 12.25], [11.75, 10.66, 0.35], [5.46, 1.05, 1.44], [2.29, 1.49, 13.43], [0.92, 9.77, 13.28], [0.88, 6.8, 13.2], [12.75, 7.48, 4.51], [7.99, 2.46, 9.26], [7.66, 8.34, 10.66], [7.8, 2.06, 4.53], [11.63, 12.51, 10.74], [9.18, 4.32, 1.99], [0.95, 1.47, 4.19], [4.01, 6.66, 8.0], [3.0, 6.41, 10.27], [3.41, 11.17, 0.99], [0.75, 3.3, 13.07], [4.8, 5.26, 4.89], [12.82, 12.87, 6.38], [3.63, 13.32, 8.57], [0.71, 1.15, 9.99], [7.65, 10.23, 1.78], [1.07, 5.55, 8.85], [7.2, 7.26, 0.17], [2.89, 3.81, 2.68]], "In": [[8.53, 12.5, 9.08], [7.73, 7.58, 4.2], [4.58, 10.22, 4.11], [0.13, 11.96, 2.81], [4.23, 0.44, 5.15], [10.42, 4.57, 5.78], [11.94, 8.52, 11.1], [8.28, 12.12, 4.79], [11.28, 6.51, 0.51], [11.43, 7.13, 7.79], [5.48, 1.09, 11.56], [5.92, 10.08, 7.4], [8.27, 5.75, 8.34], [11.05, 1.33, 4.05], [6.18, 5.14, 11.62]], "S": [[10.62, 4.8, 8.43], [7.36, 2.85, 11.48], [1.27, 8.05, 5.06], [5.8, 7.92, 12.02], [5.21, 10.79, 9.71], [3.03, 0.64, 10.65], [11.05, 3.82, 3.37], [4.48, 3.07, 4.18], [10.68, 0.13, 9.08], [5.96, 13.16, 13.49], [2.23, 5.0, 13.15], [3.27, 8.86, 7.54], [12.11, 10.17, 2.46], [10.39, 8.82, 9.29], [6.19, 8.46, 1.89], [1.31, 12.0, 0.47], [6.69, 7.8, 8.7], [4.2, 4.51, 10.32], [6.23, 5.31, 0.5], [13.05, 1.58, 5.9], [10.51, 8.84, 13.24], [3.39, 5.96, 3.2], [6.73, 0.49, 5.71], [8.28, 10.98, 7.1], [8.78, 0.55, 3.08], [8.98, 9.8, 3.59], [9.46, 6.55, 2.39], [0.22, 7.76, 8.64], [10.17, 12.27, 0.66], [11.97, 9.08, 5.99], [0.58, 3.22, 10.63], [8.46, 6.21, 10.94], [3.65, 0.26, 2.66], [6.63, 0.6, 9.15], [0.24, 10.09, 11.22], [2.6, 9.95, 2.73], [9.48, 2.2, 6.09], [13.05, 0.39, 11.7], [8.45, 11.53, 11.35], [2.4, 5.35, 7.07], [6.79, 5.27, 3.96], [13.5, 6.51, 1.56], [12.77, 6.22, 11.8], [1.92, 11.79, 8.7], [5.69, 8.44, 5.4], [0.97, 3.69, 3.95], [3.15, 9.62, 12.94], [6.33, 11.66, 2.95], [9.2, 6.77, 6.14], [2.89, 1.25, 7.11], [11.06, 12.57, 4.98], [10.21, 4.33, 0.03], [6.74, 3.83, 8.02], [4.27, 2.5, 13.5], [12.72, 5.71, 5.94], [13.11, 0.81, 2.49], [4.33, 11.67, 6.05], [0.9, 12.01, 5.15]]}}, "density": {"method": "The volume that VASP's r²SCAN+rVV10 gave after the learned potential's quench.", "known_error": "It was about 4% under the measured density in 32 chalcogenide glasses and films.", "g_per_cm3": 3.68}, "thermal_conductivity": {"method": "Calculated by the harmonic theory of Allen and Feldman, in r²SCAN+rVV10 without spin, by our plane-wave PAW DFT code. That relaxed the cell's atoms again at its volume, to 0.003 eV/Å, and found its force constants by perturbation theory, at 300 eV and Γ. They were interpolated to 4×4×4 wavevectors, with the long-ranged forces of the Born charges. A mode's diffusivity sums its couplings to the others by the heat flux, and we gave that sum's delta function a Gaussian's standard deviation of 0.57 meV, which is four spacings of the lower half of the modes. The modes have Bose–Einstein statistics, and the structure is frozen at every temperature. Anharmonicity, the long free paths of sound waves, any electrons' heat and a film's interfaces are left out.", "known_error": "It usually reads low, and it failed its check on changes. For about 35 chalcogenide glasses and films at room temperature, it gave a median of about 0.75 of the measured value, and 0.6 to 1.15 for eight in ten. Most bulk selenides read about 0.7, as did Ge₂Sb₂Te₅, the best-measured film, while one laboratory's films and two Te-rich glasses mostly read high. It followed the changes among bulk Ge–Ga–Se glasses, but among like tellurides it did worse than assuming none. Other temperatures are unchecked, and many such glasses soften or crystallise below 600 K.", "at_300_k_w_per_m_k": 0.208, "along_x_y_and_z_at_300_k_w_per_m_k": [0.203, 0.202, 0.22], "by_temperature_w_per_m_k": {"100 K": 0.165, "150 K": 0.187, "200 K": 0.198, "250 K": 0.204, "300 K": 0.208, "400 K": 0.212, "500 K": 0.214, "600 K": 0.215}}, "dielectric_response": {"method": "Perturbation theory in r²SCAN+rVV10 by our DFT code, on one shifted k-point, with the ions' part from the harmonic modes at Γ. One soft mode can dominate that part in a cell.", "known_error": "These weren't checked against measurements, and defect levels in a quenched cell's gap can inflate them. In 99 chalcogenide cells the electronic constant was a median 6% above that of a method in VASP, and the static one 9%. In this cell, the program warned that the k-points may be too few for this response.", "electronic_dielectric_constant": 6.85, "static_dielectric_constant": 13.3, "mean_born_charges_e": {"As": 1.85, "In": 3.2, "S": -1.69}}, "run_times": ["r²SCAN+rVV10 relaxation, perturbation theory with a field and Allen–Feldman sums in our DFT code (100 atoms): 675 s on 16 vCPUs (AMD EPYC)."]}